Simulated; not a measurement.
{"formula": "NaHSO4", "space_group": "P2_1/c", "property": "elastic stiffness", "method": {"name": "r²SCAN, from the stresses under strains of about 1% with the atoms relaxed, at 0 K", "program": "dft", "known_error": "In our tests of r²SCAN on semiconductors and insulators without moments, the bulk modulus was typically 6% from the measured one (167 crystals), and the shear modulus 4%, mostly too high (57)."}, "notes": ["The constants are the independent ones, in Voigt's notation, with x along a and y in the plane of a and b.", "The first three moduli are a polycrystal's, as Hill's means of Reuss's and Voigt's bounds, and they give the sound speeds and the Debye temperature. The hydrostatic bulk modulus is a single crystal's, in the limit of zero pressure. The minimum conductivity is Cahill's estimate of what vibrations alone would carry in the same solid fully disordered, at high temperature, and isn't the crystal's.", "An elastically stable crystal can still have unstable vibrations.", "The remaining notes are on the crystal's structure and ground state.", "The gap in r²SCAN is typically 20 to 30% too narrow, by our tests."], "structure": {"cell": {"a": 5.128, "b": 7.522, "c": 9.292, "beta": 113.06}, "sites": [["Na", "4e", 0.0132, 0.0059, 0.2968], ["H", "4e", 0.3885, 0.542, 0.6256], ["S", "4e", 0.4038, 0.2244, 0.0628], ["O", "4e", 0.2291, 0.1237, 0.5607], ["O", "4e", 0.2831, 0.067, 0.1323], ["O", "4e", 0.2983, 0.7447, 0.3349], ["O", "4e", 0.3641, 0.1698, 0.9038]], "relaxed_in": "r²SCAN", "starting_structure": "a calculated one from the Materials Project"}, "values": {"bulk_modulus_GPa": 31.0, "shear_modulus_GPa": 15.6, "young_modulus_GPa": 40.1, "poisson_ratio": 0.28, "elastically_stable": true, "elastic_constants_GPa": {"C11": 48.3, "C12": 24.7, "C13": 21.8, "C22": 40.3, "C23": 24.8, "C33": 48.8, "C44": 21.1, "C55": 17.2, "C66": 22.4, "C15": 1.6, "C25": 1.4, "C35": 0.5, "C46": 1.4}, "density_g_per_cm3": 2.42, "hydrostatic_bulk_modulus_GPa": 30.9, "bulk_modulus_bounds_GPa": [30.9, 31.1], "shear_modulus_bounds_GPa": [14.6, 16.5], "universal_anisotropy_index": 0.66, "bulk_over_shear_modulus": 1.99, "young_moduli_along_x_y_z_GPa": [31.8, 22.9, 32.2], "linear_compressibilities_along_x_y_z_per_TPa": [9.83, 13.0, 9.51], "longitudinal_sound_speed_km_per_s": 4.63, "transverse_sound_speed_km_per_s": 2.54, "mean_sound_speed_km_per_s": 2.83, "debye_temperature_K": 370, "minimum_lattice_thermal_conductivity_W_per_m_K": 1.0}, "measured": ["Measured on NaHSO4 (triclinic, P-1): density 2.435 g/cm³.", "Measured on NaHSO4 (P-1): density 2.4 g/cm³."], "ground_state": {"method": "r²SCAN", "program": "dft", "energy_above_hull_meV_per_atom": 0, "magnetic_order": "none"}, "run_times": {"this_property": ["r²SCAN relaxation in a fixed cell for the elastic constants, 9 runs (28 atoms, 60 k-points): from 9 s (2 steps) to 28 s (7 steps) on 16 vCPUs (AMD EPYC), summing to 3.3 min."]}}